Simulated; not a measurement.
{"formula": "La6Sn3O2", "space_group": "I4/mmm", "property": "plasma frequency and Fermi velocity", "method": {"name": "r²SCAN", "program": "The DFT code and BoltzTraP2 26.3.1", "known_error": "In our tests on 28 metals, its plasma frequencies missed the measured ones by 13% in the median and were mostly too high, most of all in the magnets Fe and FeSn, at 1.7 and 2.6 times the measured."}, "notes": ["BoltzTraP2 interpolated the bands from 198 irreducible k-points. The sums over the Fermi surface are at 300 K, without spin–orbit coupling. The plasma frequency is Drude's, unscreened. All electrons are taken to have one mean free path λ, which isn't calculated. Correlations that make electrons heavier are left out."], "values": {"plasma_frequency_eV": 2.21, "rms_fermi_velocity_1e5_m_per_s": 3.27, "resistivity_times_mean_free_path_1e-16_ohm_m2": 35.8, "lowest_plasma_frequency_eV": 1.01, "highest_plasma_frequency_eV": 2.61, "resistivity_times_mean_free_path_along_best_axis_1e-16_ohm_m2": 26.1, "resistivity_times_mean_free_path_along_worst_axis_1e-16_ohm_m2": 143}, "structure": {"cell": {"a": 4.927, "c": 26.526}, "sites": [["La", "4e", 0, 0, 0.3046], ["La", "8g", 0, 0.5, 0.0818], ["Sn", "2a", 0, 0, 0], ["Sn", "4e", 0, 0, 0.1764], ["O", "4e", 0, 0, 0.3963]], "relaxed_in": "r²SCAN", "starting_structure": "a calculated one from the Alexandria database"}, "ground_state": {"method": "r²SCAN", "program": "dft", "energy_above_hull_meV_per_atom": 28, "magnetic_order": "none"}, "notes_on_the_results": {"notes": ["The plasma frequency is 2.61 eV in the ab plane and 1.01 along c, with a root mean square of 2.21.", "The resistivity times λ is 26.1 × 10⁻¹⁶ Ω m² in the ab plane and 143 along c, with a harmonic mean of 35.8."]}, "run_times": {"this_property": ["r²SCAN single point with band energies (11 atoms, 128 k-points, bands at 35 k-points): 21 s on 4 vCPUs (AMD EPYC).", "r²SCAN single point with band energies, 4 runs (11 atoms, 128 k-points): from 11 s (bands at 72 k-points) to 30 s (bands at 320 k-points) on 16 vCPUs (AMD EPYC), summing to 91 s.", "BoltzTraP2, band interpolation and Boltzmann transport, 3 runs (11 atoms, 6 bands): from 3 s (35 irreducible k-points) to 3 s (198 irreducible k-points) on 4 vCPUs (AMD EPYC), summing to 9 s.", "Together these used 26 vCPU-minutes."]}}